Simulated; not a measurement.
{"formula": "Ti4NiC2", "space_group": "Cmcm", "property": "Bader charges", "method": {"name": "r²SCAN, with Bader's analysis of the density", "program": "our DFT code", "known_error": "In our tests on over 100 crystals, our DFT code's and VASP's mean charges of an element differed by 0.01 e in the median, and by about 0.3 e at most, in perchlorates, where our DFT code's match a calculation with all the electrons."}, "notes": ["Sites are numbered by element in the order of the structure's list, and are given only where an element's atoms differ by 0.05 e or more.", "A Bader charge is not an oxidation state: in a salt it's usually smaller, and in an alloy it also counts how the atoms share the space.", "Our own script averages the atoms' charges, and gives any maximum of the density on a bond between two like atoms of a non-metal or metalloid to those atoms.", "Electrons between the atoms, as in an electride, count as an atom's unless the density has a maximum there."], "values": {"mean_charges_e": {"Ti": 1.47, "Ni": -1.82, "C": -2.03}, "charges_of_unlike_sites_e": {"Ti1": 1.63, "Ti2": 1.26, "Ti3": 1.49}, "mean_basin_volumes_Å3": {"Ti": 9.9, "Ni": 20.2, "C": 13.4}}, "structure": {"cell": {"a": 3.08, "b": 10.247, "c": 10.962}, "sites": [["Ti", "4a", 0, 0, 0], ["Ti", "4c", 0, 0.4347, 0.25], ["Ti", "8f", 0, 0.2662, 0.6085], ["Ni", "4c", 0, 0.1124, 0.25], ["C", "8f", 0, 0.3651, 0.0605]], "relaxed_in": "r²SCAN", "starting_structure": "a calculated one from the Alexandria database"}, "ground_state": {"method": "r²SCAN", "program": "our DFT code", "energy_above_hull_meV_per_atom": 39, "magnetic_order": "none"}, "run_times": {"this_property": ["Our DFT code, r²SCAN single point with Bader charges (14 atoms, 576 k-points): 18 s on 16 vCPUs (AMD EPYC)."]}}